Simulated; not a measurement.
{"formula": "Ag3IrF8", "space_group": "C2", "property": "band gap", "method": {"name": "HSE06, without phonons or spin–orbit coupling", "program": "dft", "known_error": "In our one test on a magnet of a 4d or 5d metal HSE06's gap was about 2 eV wider than the measured one, and in 44 magnetic insulators of 3d metals it missed by 0.7 eV on average."}, "notes": ["The least direct gap is taken within one spin.", "HSE06 with spin–orbit coupling isn't set up here for magnets.", "Spin–orbit coupling, which is left out, may change this gap.", "An atomic sphere holds only a third to three quarters of a 4d or 5d ion's spin.", "Coordinates of k are in the reciprocal axes of the conventional cell.", "The remaining notes are on the crystal's structure and ground state.", "Without a U, r²SCAN can turn an insulating oxide or halide with moments into a metal.", "The magnetic orders were compared without spin–orbit coupling, which is strong on Ir, and can change which is lowest.", "r²SCAN can give a metal moments that are too large, or that the real one lacks, and can choose the wrong order."], "caution": "The crystal's structure or ground state is in some doubt; see the notes after the results.", "values": {"band_gap_eV": 0.34, "gap_type": "indirect", "valence_top_at": "Γ", "conduction_bottom_at": "zone-boundary point k = (0, 1, 0)", "least_direct_gap_eV": 0.38, "least_direct_gap_at": "zone-boundary point k = (0, 1, 0)", "band_gap_with_spin_orbit_eV": null, "sizes_of_the_largest_moments_within_atomic_spheres_μB": {"Ir": 0.61, "Ag": 0.41, "F": 0.12}}, "structure": {"cell": {"a": 8.714, "b": 14.395, "c": 6.881, "beta": 124.66}, "sites": [["Ag", "2a", 0, 0, 0], ["Ag", "2a", 0, 0.4959, 0], ["Ag", "2b", 0, 0.3753, 0.5], ["Ag", "2b", 0, 0.8731, 0.5], ["Ag", "4c", 0.1772, 0.1014, 0.5059], ["Ir", "2a", 0, 0.247, 0], ["Ir", "2a", 0, 0.7545, 0], ["F", "4c", 0.0138, 0.2466, 0.2963], ["F", "4c", 0.0431, 0.7503, 0.3075], ["F", "4c", 0.0646, 0.9988, 0.7464], ["F", "4c", 0.0948, 0.4849, 0.366], ["F", "4c", 0.1755, 0.6539, 0.1105], ["F", "4c", 0.1772, 0.855, 0.123], ["F", "4c", 0.1794, 0.1482, 0.151], ["F", "4c", 0.1808, 0.3445, 0.1447]], "relaxed_in": "r²SCAN", "starting_structure": "a calculated one from the Alexandria database"}, "ground_state": {"method": "r²SCAN", "program": "dft", "energy_above_hull_meV_per_atom": 30, "band_gap_eV": 0.0, "band_gap_with_spin_orbit_eV": 0.0, "magnetic_order": "ferrimagnetic", "kind_of_order_is_decided_in_this_method": false}, "notes_on_the_results": {"notes": ["Both edges belong to the spin of the positive moments.", "The remaining notes are on the crystal's structure and ground state.", "The crystal's relaxation began in space group C222 with 12 atoms in the primitive cell, and didn't keep that symmetry.", "The magnetic order is undecided, since the lowest states are too close to rank with confidence.", "Against the structure on which the magnetic orders were first compared, the lowest one's relaxation strains the crystal by up to 17.3% and shifts atoms by up to 1.16 Å.", "Relaxed from the crystal's structure, a start with parallel spins ends as low or lower, so the magnetic order is in doubt."]}, "run_times": {"this_property": ["HSE06 single point with band energies, 2 runs (24 atoms, 40 k-points, spin-polarised): 5.3 min (bands at 5 k-points) and 5.8 min (bands at 8 k-points) on 16 vCPUs (AMD EPYC).", "PBEsol+U single point, 4 runs (24 atoms, 9 k-points, spin-polarised): 24 to 32 s each on 4 vCPUs (AMD EPYC), summing to 1.9 min.", "PBEsol+U search for the lowest filling of the orbitals (24 atoms, 9 k-points, spin-polarised, light settings): 2.9 min on 4 vCPUs (AMD EPYC).", "PBEsol+U single point (24 atoms, 9 k-points, spin-polarised): 72 s on 4 vCPUs (AMD EPYC).", "HSE06 single point with band energies (24 atoms, 40 k-points, bands at 9 k-points, spin-polarised): 17 min on 32 vCPUs (AMD EPYC).", "Together these used 13 vCPU-hours."]}}